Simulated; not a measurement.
{"film": "amorphous InGaZnO₄", "defect": "one added H", "method": "Plane-wave PAW DFT in VASP 6.6.1, with the potentials In_d, Ga_d_GW, Zn, O and H, at 450 eV, in a periodic amorphous cell of about 72 metal atoms, made self-consistent at the one k-point (¼, ¼, ¼). Each run begins with a rough one in PBEsol, which in a charged cell gives a BRMIX warning, as it starts from neutral atoms. Every run is a single point at a structure that r²SCAN relaxed in our DFT code, in a cell that a learned potential had quenched. A defect's structure is a minimum from a search about one site. It needn't be the lowest there, nor its charge the stable one. The cell has one defect for about 100 O, and a uniform background cancels any charge. Its O are matched to the perfect film's by the least movement, which also names any vacant site, and a distance from the defect is from the nearest of that site and its H. r²SCAN and LAK are meta-GGAs, and HSE06 is a screened hybrid. A quadrupole coupling, as NMR sees it, is C_Q = eQV_zz/h, where V_zz is the largest principal value in size of the electric field gradient at the nucleus, with the atoms at rest and no spin. η is that tensor's asymmetry, from 0 to 1, and near 1 the sign of C_Q means little. Q is 2.85783 for ²H, −25.58 for ¹⁷O, 772 for ¹¹⁵In, 107 for ⁷¹Ga and 122 for ⁶⁷Zn, in mb (Pyykkö, Mol. Phys. 116, 1328, 2018), the last good to 8%. The cores are frozen, so their polarisation is left out. The atoms described are any H, any hydroxyl's O, the nearest metal to any H on metal and, where electrons are trapped, the nearby metal or pair of metals whose spheres gain most s electrons in r²SCAN. Beside an H, those must also match the metals that hold the electrons in our DFT code. If that leaves no O or no metal, the most changed one is added, which is that within 4 Å whose 1s level the defect moves most, up or down. In, Ga and Zn count as bonded to O within 2.65, 2.35 and 2.5 Å, and to H within 2.45, 2.2 and 2.25, and H to O within 1.3.", "film's_making": "The film is modelled by 8 cubic, periodic and stoichiometric cells of 168 atoms, with no surface and no hydrogen of their own. A learned potential cooled each from a melt, at 10 K/ps from 1,900 to 700 K, at no pressure. r²SCAN relaxed the cells to zero pressure, though a cube keeps a shear stress of about 1 GPa, and aged them: it put a vacancy (neutral, and +2) or a proton at each O, or a hydride beside each metal atom, relaxed, undid that and relaxed again, and kept any form that was over 0.04 eV lower with no O–O or metal–metal bond. A wider search can still find lower ones. A sputtered or ALD film isn't made so, and its structure may differ.", "known_errors": "Against PySCF's r²SCAN with all electrons in 11 small molecules, the gradients at In, Ga and Zn were on average 10 to 12% too small with the usual potentials, and 2 to 4% with semicore ones, which free the next s and p shells. With either they were about 4% too small at O, and 3% too large at H. In four cells of amorphous InGaZnO₄, semicore potentials raised In's by 10%, Ga's by 9% and Zn's by 4%. No value here is corrected for that. In five defects' cells with the usual potentials, a cutoff of 600 eV or four k-points moved an element's in r²SCAN by under 1% on average. No larger cell was tried, and no second code has repeated a film.", "lab_check": "Against seven measured couplings of Zn, Ga and O in crystalline oxides and hydroxides, r²SCAN's median miss was 20%, which misses our bar of 15%, LAK's 20% and HSE06's 18%. r²SCAN's were 20 to 26% too small at three Ga, 43% at the one Zn, and up to 17% too large at three O. With semicore potentials, which we tried afterwards, its median miss was 18%. We found none at In or H, or in a film.", "series": "Quadrupole couplings: added H atoms in amorphous InGaZnO₄", "cell": {"name": "cell 1, site 77", "atoms_with_no_defect": "In24 Ga24 Zn24 O96", "side_Å": 12.93, "film's_density_g/cm³": 5.84}, "charge": "−1", "hydrogen_is": "a hydroxyl", "atoms_within_4_Å_of_the_defect_or_described_below,_by_their_numbers_in_this_cell,_xyz_in_Å": "H 168: 0.00 0.00 0.00; O 102: 0.00 -0.97 -0.01; O 144: -1.15 1.62 -0.78; Zn 49: -2.09 0.97 0.82; Zn 71: -1.13 0.47 -2.30; In 13: -2.32 -1.61 -0.03; In 7: 0.24 -2.09 1.91; In 21: 1.23 -2.06 -1.60; O 84: 0.73 -0.27 -2.84; Ga 24: 2.06 0.79 -2.06; O 114: 2.76 -0.72 -1.11; O 121: 1.49 2.41 -1.42; O 77: 0.68 -0.49 3.09; O 122: -2.27 -1.07 -2.15; Ga 46: -0.22 3.16 -1.18; O 145: -1.54 1.68 2.57; O 72: 0.87 -3.33 0.12; O 109: 1.73 2.39 1.83; O 128: -1.70 -2.89 1.71; Zn 69: 1.85 1.09 3.26; In 15: -0.12 3.23 2.28", "about_this_form": ["A wider search in r²SCAN has since found a lower form at this site and charge.", "In r²SCAN this form's highest filled level lies over the conduction edge or within 0.3 eV of it, so in a larger cell the band may take its electrons.", "Its H is bonded as at charge +1, and metals nearby trap the two further electrons. Except in Ga-rich films with no In, such forms nearly always lie over their site's form at +1 in HSE06, even with the Fermi level at the conduction edge."], "nuclei": [{"nucleus": "²H of atom 168", "is": "a hydroxyl's H", "neighbours_(and_how_many_O_each_metal_has)": "nearest O at 0.973 and 2.13 Å; its O has In at 2.24 Å (5 O), In at 2.28 Å (6 O), In at 2.40 Å (5 O)", "C_Q_MHz": {"r²SCAN": 0.276, "LAK": 0.275, "HSE06": 0.277}, "η": {"r²SCAN": 0.04, "LAK": 0.04, "HSE06": 0.04}}, {"nucleus": "¹⁷O of atom 102", "is": "a hydroxyl's O", "neighbours_(and_how_many_O_each_metal_has)": "In at 2.24 Å (5 O), In at 2.28 Å (6 O), In at 2.40 Å (5 O); H at 0.973 Å", "from_the_defect_Å": 0.97, "in_the_perfect_film": "Zn at 1.92 Å (4 O), In at 2.04 Å (5 O), In at 2.11 Å (5 O)", "moved_from_there_Å": 1.22, "in_the_perfect_film_in_r²SCAN": {"C_Q_MHz": 3.34, "η": 0.15}, "C_Q_MHz": {"r²SCAN": -6.15, "LAK": -6.47, "HSE06": -6.25}, "η": {"r²SCAN": 0.36, "LAK": 0.33, "HSE06": 0.43}}, {"nucleus": "¹¹⁵In of atom 13", "is": "a metal with a share of the trapped electrons", "neighbours": "O at 2.14, 2.19, 2.25, 2.32 and 2.40 Å; nearest metal Zn at 2.73 Å", "from_the_defect_Å": 2.82, "in_the_perfect_film": "O at 2.04, 2.05, 2.13, 2.16 and 2.19 Å; nearest metal Zn at 3.03 Å", "moved_from_there_Å": 0.39, "s_electrons_gained_in_r²SCAN": 0.1, "in_the_perfect_film_in_r²SCAN": {"C_Q_MHz": 323, "η": 0.68}, "C_Q_MHz": {"r²SCAN": 257, "LAK": 265, "HSE06": 277}, "η": {"r²SCAN": 0.82, "LAK": 0.88, "HSE06": 0.89}}, {"nucleus": "⁶⁷Zn of atom 49", "is": "a metal with a share of the trapped electrons", "neighbours": "O at 1.96, 1.97 and 1.97 Å; nearest metal In at 2.73 Å", "from_the_defect_Å": 2.45, "in_the_perfect_film": "O at 1.92, 1.93, 1.97 and 2.00 Å; nearest metal Zn at 2.98 Å", "moved_from_there_Å": 0.34, "s_electrons_gained_in_r²SCAN": 0.06, "in_the_perfect_film_in_r²SCAN": {"C_Q_MHz": 29.9, "η": 0.28}, "C_Q_MHz": {"r²SCAN": -13.3, "LAK": -13.1, "HSE06": -13.3}, "η": {"r²SCAN": 0.64, "LAK": 0.5, "HSE06": 0.36}}], "other_atoms_within_4_Å": {"columns": "the atom (and its neighbours), its distance from the defect in Å, C_Q in MHz in the perfect film in r²SCAN, the same here in r²SCAN, LAK and HSE06, and η here in r²SCAN", "rows": ["O 144 (GaZn2) 2.13 4.93 4.98 4.55 5.11 0.43", "Zn 71 (4 O) 2.61 -19.2 20.2 20.7 21.1 0.62", "In 7 (5 O) 2.85 272 -277 -276 -293 0.81", "In 21 (6 O, was 5 O) 2.88 318 262 259 -273 0.99", "O 84 (In2GaZn) 2.94 1.53 1.73 1.67 1.88 0.49", "Ga 24 (4 O) 3.02 18.8 18.0 18.1 18.7 0.32", "O 114 (In2Ga) 3.06 4.97 4.96 4.60 5.25 0.51", "O 121 (Ga2Zn) 3.16 5.35 5.32 -4.94 5.50 0.94", "O 77 (In2Zn2) 3.21 -3.35 -3.68 -3.40 -3.90 0.55", "O 122 (InZn3) 3.30 -1.23 -1.56 -1.47 -1.54 0.71", "Ga 46 (4 O) 3.38 10.0 10.7 10.7 11.3 0.50", "O 145 (In2Zn2) 3.44 -2.95 -1.91 -1.96 -2.02 0.80", "O 72 (In3Ga, was In2Ga) 3.44 4.20 2.26 2.21 2.31 0.83", "O 109 (InGaZn) 3.47 5.27 5.20 4.78 5.41 0.89", "O 128 (In3Zn) 3.76 -2.24 3.89 3.70 3.98 0.72", "Zn 69 (5 O, was 4 O) 3.90 -20.4 -20.5 -20.7 -21.4 0.33", "In 15 (6 O) 3.95 266 240 238 254 0.63"]}, "run_times": ["r²SCAN ground state, with core levels and field gradients, in VASP, 2 runs (168 to 169 atoms): 577 to 820 s each on 16 vCPUs (AMD EPYC, Intel Xeon).", "LAK ground state, with core levels and field gradients, in VASP (169 atoms): 1,198 s on 16 vCPUs (AMD EPYC).", "HSE06 ground state, with core levels and field gradients, in VASP (169 atoms): 3,489 s on 16 vCPUs (AMD EPYC)."]}